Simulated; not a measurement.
{"what": "The passage of one Ca atom through monolayer 1T-PtS₂ with one S vacancy in the upper face.", "series": ["Metals through monolayer 1T-PtS₂ with one S vacancy in the upper face (the metal changes)", "Ca through openings in monolayer 1T-PtS₂ (the opening changes)", "Ca through sheets with one chalcogen vacancy in the upper face (the sheet changes)"], "method": "Plane-wave PAW DFT in our DFT code, with a smooth cutoff about 570 eV, Gaussian smearing of 0.01 eV, a dipole correction and a search for lower electronic states at each minimum and top. Structures, and every value that names no other method, are from r²SCAN+rVV10 on Γ alone, at its own lattice constant. The values of HSE06+rVV10, rev-vdW-DF2, RPBE are single points at those structures, and not their own minima or saddles. HSE06's rVV10 has our DFT code's own fitted damping. RPBE has no dispersion. Each value under energies includes the change that r²SCAN+rVV10 gave on a Γ-centred 3×3 k-mesh. The periodic cell is neutral, with one guest, and the sheet free-standing, with no substrate, metal film or field. Energies are static, with no zero-point or thermal terms, and with collinear spin and no spin–orbit coupling.", "search": "The learned potential PET-MAD-S 1.6 proposed the structures: it dropped the atom on up to ten spots of each face (or of one, where they're alike) and put it at 16 random places in the sheet, all within 2.6 Å of the defect's middle, and relaxed 14 ways through, of which 2 had their minima relaxed in DFT. The minima and tops given here were then relaxed in r²SCAN+rVV10, with every atom free and the cell fixed, the tops by a climbing elastic band. The atom was also dropped into the widest channel in r²SCAN+rVV10 itself. The path is the lowest over all those hops, which may be joined through copies by symmetry. Hops that looked far lower than the highest weren't climbed. No path was tried on which the atom stays behind in place of one of the sheet's, so a lower route may exist.", "lab_check": "The barriers are unchecked, as we found no measured one for a metal's passage through a known opening. Against related measurements, mostly on supported sheets or bulk crystals, r²SCAN+rVV10 missed two of our marks. Taking a top under the free atom's energy plus 0.3 eV as passable, it gave 4 of 5 reported outcomes (3 of them inferred with DFT's help), but not the only one that was blocked, Au at bilayer silica. For K on graphene it gave a binding 46% (0.46 eV) stronger, and a height just over 7% lower, than those on graphite, against marks of 25% and 7%. It met our marks on 6 bond lengths in graphene's holes (1.2% off on average; 4 are EXAFS fits of N-doped carbon powders) and on adatoms' sites and magnetism (5 of 6 right, but not Co's site).", "known_errors": "The search can miss a lower path or minimum. A second one, with other random starts and twice the effort, moved 5 of 58 random cases' barriers by over 0.1 eV: one down by 0.4 eV (53%), and four up by 8 to 14%. Another learned potential led DFT to a barrier over 0.1 eV lower in 2 of 27 (by 4 to 5%), and to such a deeper minimum in 1 of 28 (by 7% of its binding). Cells about twice as large moved 10 barriers by 0.05 eV on average (1.5% of their mean, but 45% of the smallest), and their binding energies by up to 7%, though the cases that depend most on the k-mesh weren't among them. In 4 cases VASP, on the same structures, differed by up to 0.02 eV in the barrier (at most 8%) and up to 0.13 eV in the binding energy (29% of that one).", "definitions": "A minimum counts if the guest has pulled none of the sheet's atoms from its place and lies within 3.4 Å of the defect's axis, or else only where no other was found. A landing is the lowest such one that an atom dropped from that side relaxed into, which can lie within the sheet, or at which the proposed paths stopped at over 1.8 Å from the middle on that side, if the way from there has the same top. A barrier is the path's top over that landing, so it leaves out the energy to get away again afterwards. The binding energy is the free atom's and the empty sheet's, less that of the deepest minimum that counts, which needn't lie on the path. A height is over the sheet's middle plane, as that lies about the atom. The solid metal is fcc Ca.", "empty_sheet": {"cell": "Pt16S31", "unstrained_lattice_constant_A": 3.524, "faces_are_alike": false, "widest_straight_channel_radius_to_the_nuclei_A": 1.98, "cell_moment_muB": {"r²SCAN+rVV10": 0.0, "HSE06+rVV10": 0.0, "rev-vdW-DF2": 0.0, "RPBE": 0.0}, "highest_filled_and_lowest_empty_level_from_the_upper_vacuum_eV": {"r²SCAN+rVV10": [-6.29, -5.02], "HSE06+rVV10": [-6.51, -4.86]}, "about": "This is the lowest form that was found from starts near the plain cut. One whose atoms have hopped to other sites could be lower.", "largest_move_as_the_opening_relaxed_A": 0.09}, "free_atom_moment_muB": {"r²SCAN+rVV10": 0.0, "HSE06+rVV10": 0.0, "rev-vdW-DF2": 0.0, "RPBE": 0.0}, "outcome": "In r²SCAN+rVV10 the cell's moment is 2 μB at the upper landing and 0 at the top, so the barrier assumes that the spin changes freely on the way.", "energies": {"barrier_from_above_eV": {"r²SCAN+rVV10": 2.52, "HSE06+rVV10": 2.76, "rev-vdW-DF2": 2.21, "RPBE": 2.29}, "barrier_from_below_eV": {"r²SCAN+rVV10": 2.65, "HSE06+rVV10": 3.03, "rev-vdW-DF2": 2.36, "RPBE": 2.5}, "binding_energy_eV": {"r²SCAN+rVV10": 4.58, "HSE06+rVV10": 4.53, "rev-vdW-DF2": 3.95, "RPBE": 3.41}, "top_over_the_free_atom_eV": {"r²SCAN+rVV10": -1.93, "HSE06+rVV10": -1.5, "rev-vdW-DF2": -1.58, "RPBE": -0.91}, "deepest_minimum_over_the_solid_metal_eV": {"r²SCAN+rVV10": -2.34}, "top_over_the_solid_metal_eV": {"r²SCAN+rVV10": 0.31}, "deepest_minimum_over_an_adatom_on_the_perfect_sheet_eV": {"r²SCAN+rVV10": -1.47, "HSE06+rVV10": -1.65, "rev-vdW-DF2": -1.3, "RPBE": -1.34}, "top_over_an_adatom_on_the_perfect_sheet_eV": {"r²SCAN+rVV10": 1.18, "HSE06+rVV10": 1.38, "rev-vdW-DF2": 1.06, "RPBE": 1.16}}, "agreement": {"barrier_from_above": "The 4 functionals span 0.55 eV (22% of r²SCAN+rVV10's value), and agree on the sign.", "binding_energy": "The 4 functionals span 1.17 eV (26% of r²SCAN+rVV10's value), and agree on the sign.", "top_over_the_free_atom": "The 4 functionals span 1.02 eV (53% of r²SCAN+rVV10's value), and agree on the sign."}, "rates": {"about": "log₁₀ of the passages a second of an atom at the upper landing, by Arrhenius's law with an assumed, and not calculated, attempt frequency of 10¹³ per second. It leaves out getting away on the far side, and the atom's leaving by easier ways.", "at_100_C": {"r²SCAN+rVV10": -21.0, "HSE06+rVV10": -24.3, "rev-vdW-DF2": -16.8, "RPBE": -17.9, "spread_in_decades": 7.4}, "at_400_C": {"r²SCAN+rVV10": -5.9, "HSE06+rVV10": -7.7, "rev-vdW-DF2": -3.5, "RPBE": -4.1, "spread_in_decades": 4.1}}, "landing_from_above": {"height_A": 2.02, "nearest_neighbours_A": {"Pt": [2.85, 2.87, 2.87]}, "guest_hirshfeld_moment_muB": 0.13, "guest_bader_charge_e": 1.51, "largest_move_of_a_sheet_atom_A": 0.22, "cell_moment_muB": {"r²SCAN+rVV10": 2.0, "HSE06+rVV10": 2.0, "rev-vdW-DF2": 2.0, "RPBE": 2.0}, "highest_filled_and_lowest_empty_level_from_the_upper_vacuum_eV": {"r²SCAN+rVV10": [-5.13, -4.46], "HSE06+rVV10": [-5.54, -4.31]}}, "landing_from_below": {"height_A": -2.72, "nearest_neighbours_A": {"S": [2.61, 2.69, 2.69], "Pt": [2.85]}, "guest_hirshfeld_moment_muB": 0.0, "guest_bader_charge_e": 1.51, "sheet_bonds_opened": ["Pt–S from 2.40 to 3.30 Å"], "largest_move_of_a_sheet_atom_A": 0.75, "cell_moment_muB": {"r²SCAN+rVV10": 0.0, "HSE06+rVV10": 0.0, "rev-vdW-DF2": 0.0, "RPBE": 0.0}, "highest_filled_and_lowest_empty_level_from_the_upper_vacuum_eV": {"r²SCAN+rVV10": [-5.82, -4.98], "HSE06+rVV10": [-6.23, -4.75]}}, "top_of_the_path": {"height_A": 1.52, "nearest_neighbours_A": {"Pt": [2.69, 2.77, 3.04]}, "guest_hirshfeld_moment_muB": 0.0, "guest_bader_charge_e": 1.49, "sheet_bonds_opened": ["Pt–S from 2.34 to 3.01 Å", "Pt–S from 2.34 to 3.68 Å"], "largest_move_of_a_sheet_atom_A": 1.49, "cell_moment_muB": {"r²SCAN+rVV10": 0.0, "HSE06+rVV10": 0.0, "rev-vdW-DF2": 0.0, "RPBE": 0.0}, "highest_filled_and_lowest_empty_level_from_the_upper_vacuum_eV": {"r²SCAN+rVV10": [-5.38, -4.83], "HSE06+rVV10": [-5.6, -4.75]}, "energy_of_bending_the_sheet_alone_eV": 3.82}, "path": {"about": "From above to below, in r²SCAN+rVV10, without the finer mesh. Energies count from the landing from above, and the images' include the smearing's entropy.", "steps": [{"minimum_eV": 0.0, "height_A": 2.02, "nearest_neighbours_A": {"Pt": [2.85, 2.87, 2.87]}}, {"hop": "climbed", "top_eV": 2.41, "images_height_A": [2.02, 1.96, 1.66, 1.52, 1.37, 0.61, 0.06, -0.7, -1.48], "images_eV": [0.0, 0.2, 1.83, 2.41, 2.2, 2.12, 2.04, 1.95, 1.92], "images_cell_moment_muB": [2.0, 2.0, 0.0, 0.0, 0.0, 0.0, 0.0, 0.0, 0.0]}, {"minimum_eV": 1.92, "height_A": -1.48, "nearest_neighbours_A": {"S": [2.54, 2.54, 2.75], "Pt": [2.9, 3.12, 3.12]}}, {"hop": "climbed", "top_eV": 2.05, "images_height_A": [-1.48, -2.56, -2.84, -2.83, -2.81, -2.72], "images_eV": [1.92, 1.94, 2.05, 1.32, 0.26, -0.09], "images_cell_moment_muB": [0.0, 0.0, 0.0, 0.0, 0.0, 0.0]}, {"minimum_eV": -0.09, "height_A": -2.72, "nearest_neighbours_A": {"S": [2.61, 2.69, 2.69], "Pt": [2.85]}}], "crosses_this_far_from_the_axis_A": 1.0, "higher_paths_tops_eV": [2.84]}, "structures": {"about": "Cartesian positions in Å, from r²SCAN+rVV10, of the guest and of 24 of the sheet's atoms about its way.", "cell": [[14.094, 0.0, 0.0], [-7.047, 12.206, 0.0], [0.0, 0.0, 16.0]], "empty": ["Pt -1.71 0.99 -0.07", "S -1.75 -1.01 -1.29", "Pt -3.51 4.05 0.02", "S -1.72 3.00 1.23", "S -3.53 2.04 -1.23", "Pt 0.00 -1.98 -0.07", "S 1.73 -2.99 1.23", "S 0.00 -4.08 -1.23", "Pt 1.71 0.99 -0.07", "S 3.46 -0.01 1.23", "S 1.75 -1.01 -1.29", "Pt 0.00 4.06 -0.02", "S 1.72 3.00 1.23", "S 0.00 2.02 -1.29", "S -1.77 5.08 -1.25", "Pt 3.51 -2.03 -0.02", "Pt 5.26 1.01 0.03", "Pt 3.51 4.05 0.02", "S 3.53 2.04 -1.23", "S 1.77 5.08 -1.25", "Pt -5.26 1.01 0.02", "S -3.46 -0.01 1.23", "Pt -3.51 -2.03 -0.02", "S -1.73 -2.99 1.23"], "landing_from_above": ["Ca 0.02 0.02 1.97", "Pt -1.73 1.00 -0.08", "S -1.75 -1.01 -1.29", "Pt -3.53 4.06 0.03", "S -1.73 2.99 1.23", "S -3.70 2.13 -1.32", "Pt 0.00 -2.00 -0.07", "S 1.73 -2.99 1.23", "S 0.00 -4.27 -1.32", "Pt 1.73 1.00 -0.09", "S 3.45 0.00 1.22", "S 1.75 -1.01 -1.29", "Pt 0.00 4.06 -0.02", "S 1.73 2.99 1.22", "S 0.00 2.02 -1.29", "S -1.77 5.08 -1.23", "Pt 3.51 -2.03 -0.02", "Pt 5.28 1.03 0.03", "Pt 3.53 4.06 0.03", "S 3.70 2.14 -1.33", "S 1.77 5.08 -1.23", "Pt -5.28 1.02 0.03", "S -3.46 0.00 1.23", "Pt -3.51 -2.03 -0.02", "S -1.73 -2.99 1.23"], "landing_from_below": ["Ca 1.99 1.15 -2.72", "Pt -1.80 0.96 0.01", "S -1.79 -1.03 -1.19", "Pt -3.51 4.05 0.04", "S -1.74 3.00 1.27", "S -3.61 2.07 -1.24", "Pt -0.07 -2.04 0.01", "S 1.73 -3.01 1.27", "S -0.01 -4.17 -1.24", "Pt 1.65 0.95 0.11", "S 3.51 0.06 1.18", "S 1.69 -1.03 -1.17", "Pt 0.01 4.06 0.00", "S 1.81 3.01 1.18", "S -0.05 1.98 -1.17", "S -1.77 5.07 -1.22", "Pt 3.51 -2.02 0.00", "Pt 5.31 1.04 -0.09", "Pt 3.56 4.08 -0.09", "S 4.06 2.34 -1.67", "S 1.75 5.08 -1.28", "Pt -5.29 1.01 0.04", "S -3.50 -0.03 1.29", "Pt -3.55 -2.05 0.03", "S -1.77 -3.02 1.29"], "top_of_the_path": ["Ca -0.06 0.46 1.57", "Pt -2.59 1.26 1.10", "S -1.78 -0.85 -0.89", "Pt -3.50 4.13 0.07", "S -1.66 3.34 1.44", "S -3.36 2.00 -0.92", "Pt -0.02 -2.07 -0.12", "S 1.78 -3.02 1.13", "S 0.03 -4.17 -1.33", "Pt 1.84 1.04 -0.36", "S 3.48 0.02 1.04", "S 1.71 -1.05 -1.42", "Pt 0.01 4.04 -0.09", "S 1.78 2.97 1.08", "S 0.03 2.04 -1.36", "S -1.77 5.07 -1.27", "Pt 3.51 -2.03 -0.15", "Pt 5.33 1.02 -0.07", "Pt 3.57 4.06 -0.08", "S 3.77 2.14 -1.46", "S 1.81 5.06 -1.37", "Pt -5.28 1.01 0.14", "S -3.93 -0.39 1.76", "Pt -3.54 -2.08 0.15", "S -1.69 -3.09 1.27"]}, "run_times": ["relaxation with r²SCAN+rVV10 in our DFT code (3 atoms): 8 s on 8 vCPUs (AMD EPYC).", "starting structures, relaxed by the learned potential PET-MAD-S 1.6 (47 atoms): 30 s on 4 vCPUs (AMD EPYC).", "r²SCAN+rVV10 relaxations in our DFT code, with searches for lower electronic states, 25 runs (47 to 48 atoms): 68 to 796 s each on 16 vCPUs (AMD EPYC, AMD EPYC 9755, Intel Xeon).", "a search for resting places and paths, by the learned potential PET-MAD-S 1.6 (48 atoms): 1,034 s on 8 vCPUs (AMD EPYC).", "r²SCAN+rVV10 climbing elastic band in our DFT code, with a search for lower electronic states at its top, 4 runs (48 atoms): 976 to 3,405 s each on 16 vCPUs (AMD EPYC, Intel Xeon).", "single points in our DFT code, with searches for lower electronic states, by r²SCAN+rVV10, rev-vdW-DF2, RPBE, 5 runs (1 to 48 atoms): 54 to 2,552 s each on 16 vCPUs (AMD EPYC, Intel Xeon).", "HSE06+rVV10 single point in our DFT code, started from r²SCAN+rVV10's, with searches for lower electronic states, 3 runs (48 atoms): 43 to 81 s each on one H100.", "single points in our DFT code, with searches for lower electronic states, by r²SCAN+rVV10 (47 atoms): 109 s on 16 vCPUs (AMD EPYC).", "HSE06+rVV10 single point in our DFT code, started from r²SCAN+rVV10's, with searches for lower electronic states, 2 runs (1 to 47 atoms): 15 to 29 s each on one H200.", "r²SCAN+rVV10 relaxation of the solid metal in our DFT code (1 atoms): 28 s on 8 vCPUs (AMD EPYC)."]}